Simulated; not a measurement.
{"formula": "GeSi2As3", "space_group": "C2/m", "property": "point defect", "of": {"defect": "Se on As's site", "site": ["As", "4i", 0.0388, 0, 0.3325]}, "method": {"name": "HSE06 supercell at one k-point, with the atoms held where r²SCAN+rVV10 left them after a search in PBEsol, and corrected for its size", "program": "VASP 6.6.1, with our DFT code for the band gap and the permittivities, our DFT code for the step to the valence-band top, and pydefect 0.10.1 for the correction", "known_error": "Twenty donors' levels were 0.13 eV from measured ones on average, but the eight deeper than 0.1 eV were 0.3 off and the worst 1.2. Any check of this hybrid's levels against measurement, here or in the notes, used r²SCAN's step from the supercell's highest filled level to the valence-band top. None was repeated with the hybrid's own step, which is used here. That step is calculated in our DFT code, and is taken to be the same in VASP."}, "notes": ["Only the nearest neighbours are listed, so longer bonds may be left out."], "caution": "Some of these results are doubtful; see the notes after them.", "structure": {"cell": {"a": 16.132, "b": 3.707, "c": 9.63, "beta": 105.05}, "sites": [["Ge", "4i", 0.0682, 0, 0.0923], ["Si", "4i", 0.262, 0, 0.7066], ["Si", "4i", 0.3683, 0, 0.582], ["As", "4i", 0.0388, 0, 0.3325], ["As", "4i", 0.3344, 0, 0.3269], ["As", "4i", 0.3426, 0, 0.9507]], "relaxed_in": "r²SCAN+rVV10", "starting_structure": "a calculated one from the Open Quantum Materials Database"}, "values": {"host_band_gap_eV": 1.25, "stable_charges": [1, 0, -1], "transition_levels": [{"charges": "+1/0", "above_valence_band_eV": 1.14, "below_conduction_band_eV": 0.12}, {"charges": "0/-1", "above_valence_band_eV": 1.16, "below_conduction_band_eV": 0.09}]}, "ground_state": {"method": "r²SCAN+rVV10", "program": "our DFT code", "energy_above_hull_meV_per_atom": 0, "magnetic_order": "none"}, "notes_on_the_results": {"notes": ["Charges from +1 to −1 were calculated, in a supercell of 48 atoms whose images lie 9.8 Å apart. There, at one mean-value k-point, away from Γ, VASP relaxed eleven defect structures with PBEsol, and then, with r²SCAN+rVV10, the best at each charge that the defect held. A relaxation stops, often at its first step in the second functional, once it is predicted to gain under 4 meV more in the first or 8 meV in the second, and that gain is counted. One that runs out of steps may have up to 50 meV left. The size correction (after Kumagai and Oba) uses a static permittivity of 8.8 to 12.5 by axis. Of three sites it is on the one that is lowest at a charge of +1, by 0.02 and 0.04 eV in PBEsol. Its other charges were started only there, and on another site its levels may differ.", "VASP then ran HSE06 on three of the defect's structures and on the perfect cell, with the atoms held. Those are the states that were stable in r²SCAN or might become so, and the hybrid hasn't tested any other charge. The valence-band top is the perfect cell's highest level, moved by HSE06's own step from its k-point to the true top, and the gap of 1.3 eV is HSE06's by our DFT code. The step from the perfect cell's highest filled level to the valence-band top is 0.33 eV, by two HSE06 runs in our DFT code on r²SCAN+rVV10's structures: the perfect supercell at its one k-point, and the crystal's own cell on a k-mesh. Having only one k-point shifts that level, usually downwards through the exact exchange, and counting the step from it cancels that error.", "As the Fermi level rises through the gap, the defect's charge goes from +1 to 0, then −1. (+1/0) lies 1.14 eV above the valence-band top and 0.12 eV below the conduction-band bottom. (0/−1) lies 1.16 eV above the valence-band top and 0.09 eV below the conduction-band bottom.", "Counting from the valence-band top, the study from r²SCAN+rVV10's energies, in the same gap, has (+1/0) at 1.01 eV; (0/−1) at 1.13 eV.", "At a charge of +1, it has 2 Si at 2.42 Å and 1 Ge at 2.57 Å, where As had 2 Si at 2.39 Å and 1 Ge at 2.48 Å. At a charge of 0, with one unpaired electron and 56% of the atoms' spin on one Ge and one Se, it has 2 Si at 2.36 to 2.39 Å and 1 Ge at 2.86 Å, where As had 2 Si at 2.39 Å and 1 Ge at 2.48 Å. At a charge of −1, it has 2 Si at 2.30 to 2.43 Å, where As had 2 Si at 2.39 Å and 1 Ge at 2.48 Å (of which 1 Ge is now 3.03 Å away), and lies 0.6 Å off the site.", "The charge 0 is stable by only 0.01 eV, which is within this method's error, so it may not be stable at all. The level (0/−1) lies so near the conduction-band bottom that the charge −1 may not be stable.", "The remaining notes are on the crystal's structure and ground state.", "At its size, the gap in r²SCAN+rVV10 is typically 20 to 40% too narrow, by our tests, and can be under half the real one."]}, "run_times": {"this_property": ["Our DFT code, r²SCAN single point, 2 runs (12 atoms): 7 s (36 k-points) and 13 s (144 k-points) on 4 vCPUs (AMD EPYC).", "Our DFT code, r²SCAN single point with band energies (12 atoms, 36 k-points, bands at 90 k-points): 5 s on 16 vCPUs (AMD EPYC).", "Our DFT code, r²SCAN single point with band energies, 2 runs (12 atoms, 36 k-points): 13 s (bands at 32 k-points) and 16 s (bands at 45 k-points) on 4 vCPUs (AMD EPYC).", "Our DFT code, HSE06 single point with band energies (12 atoms, 60 k-points, bands at 4 k-points): 2.5 min on 16 vCPUs (AMD EPYC).", "Our DFT code, r²SCAN single point with band energies (12 atoms, 81 k-points, bands at 4 k-points): 12 s on 4 vCPUs (AMD EPYC).", "Our DFT code, r²SCAN DFPT Γ-point phonons, permittivity and Born charges with their ground state (12 atoms, 96 k-points, further k-points of its own for the field's response): 1.9 min on 16 vCPUs (AMD EPYC).", "pydefect, finite-size charge corrections, 12 runs: 2 to 4 s each on 4 vCPUs (Intel Xeon), summing to 30 s.", "Our DFT code, HSE06 single point of the perfect supercell for the step to the valence-band top (48 atoms, 1 k-point): 19 s on 16 vCPUs (Intel Xeon).", "Our DFT code, HSE06 single point with band edges for the step to the valence-band top (12 atoms, 84 k-points): 31 s on 16 vCPUs (Intel Xeon).", "Its runs, timed or not, include those on the perfect crystal, and the semilocal search for the defect's structures."]}}